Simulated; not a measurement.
{"formula": "GeIrTe4", "space_group": "C2/m", "property": "plasma frequency and Fermi velocity", "method": {"name": "r²SCAN+rVV10", "program": "The DFT code and BoltzTraP2 26.3.1", "known_error": "In our tests on 28 metals, its plasma frequencies missed the measured ones by 13% in the median and were mostly too high, most of all in the magnets Fe and FeSn, at 1.7 and 2.6 times the measured."}, "notes": ["BoltzTraP2 interpolated the bands from 952 irreducible k-points. The sums over the Fermi surface are at 300 K, without spin–orbit coupling. The plasma frequency is Drude's, unscreened. All electrons are taken to have one mean free path λ, which isn't calculated. Correlations that make electrons heavier are left out."], "structure": {"cell": {"a": 13.037, "b": 4.036, "c": 6.915, "beta": 121.63}, "sites": [["Ge", "2a", 0, 0, 0], ["Ir", "2d", 0, 0.5, 0.5], ["Te", "4i", 0.1248, 0, 0.7772], ["Te", "4i", 0.3638, 0, 0.6803]], "relaxed_in": "r²SCAN+rVV10", "starting_structure": "a calculated one from the Alexandria database"}, "values": {"plasma_frequency_eV": 3.63, "rms_fermi_velocity_1e5_m_per_s": 5.35, "resistivity_times_mean_free_path_1e-16_ohm_m2": 21.4, "lowest_plasma_frequency_eV": 2.98, "highest_plasma_frequency_eV": 4.04, "resistivity_times_mean_free_path_along_best_axis_1e-16_ohm_m2": 17.6, "resistivity_times_mean_free_path_along_worst_axis_1e-16_ohm_m2": 30.2}, "ground_state": {"method": "r²SCAN+rVV10", "program": "dft", "energy_above_hull_meV_per_atom": 50, "magnetic_order": "none"}, "notes_on_the_results": {"notes": ["The plasma frequency is 4.04 eV at 26° from [101], 3.79 along b and 2.98 at 13° from [10−1], with a root mean square of 3.63. On their own k-mesh, these sums have 0.46 states per eV and atom at the Fermi level.", "The resistivity times λ is 17.6 × 10⁻¹⁶ Ω m² at 25° from [101], 19.8 along b and 30.2 at 14° from [10−1], with a harmonic mean of 21.4."]}, "run_times": {"this_property": ["r²SCAN+rVV10 single point with band energies, 5 runs (6 atoms, 288 k-points): from 9 s (bands at 152 k-points) to 16 s (bands at 952 k-points) on 16 vCPUs (AMD EPYC), summing to 64 s.", "BoltzTraP2, band interpolation and Boltzmann transport, 3 runs (6 atoms, 4 bands): from 6 s (352 irreducible k-points) to 8 s (152 irreducible k-points) on 4 vCPUs (Intel Xeon), summing to 21 s.", "Together these used 18 vCPU-minutes."]}}